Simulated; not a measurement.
{"formula": "LiTb2FeO6", "space_group": "R-3", "property": "relaxed structure and formation energy", "method": {"name": "r²SCAN+U (U = 2.5 eV on Fe)", "program": "our DFT code", "known_error": "On oxides and halides with a U in our tests, it missed measured formation enthalpies by 0.03 eV per atom and volumes by 1% on average. Its competing phases and elements may have used any of our builds. Put on one zero, their energies agreed within 0.13 meV per atom in nine of ten, but about one magnetic run in fifty ended in another state."}, "notes": ["A learned potential took the relaxation's first steps, and DFT finished it. No distortion of lower symmetry was looked for, except any that an order of spins or orbitals brings, so the crystal may be unstable against one.", "The hull is built from a list of measured and predicted phases of these elements, in the same method. Most of those were relaxed by a learned potential and then loosely by DFT, which in a few left the potential's cell as it was.", "The energies of the metals with a U, and of O₂, F₂ and Cl₂, each have a shift that is fitted to measured formation enthalpies.", "Through its 6 O, Li shares faces with 2 Tb, edges with 6 Tb, and corners with 6 Fe. Through its 9 O, Tb shares faces with 1 Li and 1 Fe, edges with 3 Li, 6 Tb and 3 Fe, and corners with 6 Tb. Through its 6 O, Fe shares faces with 2 Tb, edges with 6 Tb, and corners with 6 Li.", "The formation energy is relative to bcc Li, hcp Tb (taken without spin, though weak 5d moments would lower that metal by about 20 meV per atom in r²SCAN with 4f frozen), Fe's fitted energy and O₂'s fitted energy.", "Our list of phases has no other structure of this formula, so none was compared.", "Tb is calculated as trivalent, with its 4f electrons held in the core, so their moment and levels are left out. Its PAW file is pslibrary's, regenerated with an added f projector that was set by agreement with VASP.", "Holding 4f in the core leaves false steps in formation energy from one lanthanide to the next. In our tests against measurement, and relative to La₂O₃, the sesquioxides in plain r²SCAN are bound too weakly by 0.4 eV for each Pr, 0.25 for Nd and 0.1 for Sm, and too strongly by up to 0.1 for Tb to Er and 0.2 for Tm. Gd's and Lu's, with 4f in the valence, are 0.15 and 0.2 too weak on that scale. The steps are smaller in alloys. The energy above the hull mostly cancels these steps. A frozen 4f shell overstates the lanthanides' contraction. In our r²SCAN tests against measured cells, insulators' volumes were typically 2% too large with Pr or Nd and 1 to 2% too small with Dy to Tm, against 0.5% too large with Y, La or Lu. Tb's filled 4f level can really lie above the anions' bands, and narrow the gap greatly. Tb₂O₃'s measured optical gap is 3.8 eV (quoted by Gillen et al., arXiv:1208.0503), while in our test HSE06 gave 5.1 with Tb's 4f shell frozen.", "Its gap is called direct or indirect in the zone of the magnetic cell, which is twice as large as the crystal's primitive cell and folds its bands.", "In our tests on oxides, the gap in r²SCAN with a U missed measured ones by 0.5 eV on average, and was about as often too wide as too narrow.", "r²SCAN+U can choose the wrong magnetic order, or give one to a crystal that really has none."], "values": {"formation_energy_eV_per_atom": -2.747, "energy_above_hull_meV_per_atom": 41, "band_gap_eV": 1.73, "gap_is_direct": false, "least_direct_gap_eV": 1.79, "density_g_per_cm3": 7.62, "volume_Å3_per_atom": 10.38, "magnetic_order_without_4f_moments": "antiferromagnetic", "kind_of_order_is_decided_in_this_method": true, "net_moment_without_4f_moments_μB_per_formula_unit": 0.0, "dimensions_of_bonding": 3, "is_polar": false, "nearest_neighbours_Å": {"Fe–O": 1.84, "Li–O": 1.99, "Tb–O": 2.26}, "neighbours": {"Li": "6 O at 1.99 Å [LiO₆ octahedron, angles 85 to 95°]", "Tb": "9 O (3 at 2.26, 3 at 2.56 and 3 at 2.70 Å) [3 more O at 3.12 Å]", "Fe": "6 O at 1.84 Å [FeO₆ octahedron]", "O": "1 Fe at 1.84 Å, 1 Li at 1.99 Å and 3 Tb (1 at 2.26, 1 at 2.56 and 1 at 2.70 Å)"}, "shortest_distances_of_other_pairs_Å": {"Tb–Fe": 3.1, "Li–Tb": 3.13, "Tb–Tb": 3.71, "Li–Fe": 3.73}, "lowest_mixture_of_other_formulas": [{"formula": "Tb2O2(O2)", "space_group": "C2/m", "share_of_atoms": 0.6, "formation_energy_eV_per_atom": -3.348, "structure_is_by_analogy": true}, {"formula": "LiFeO2", "space_group": "I4_1/amd", "share_of_atoms": 0.4, "formation_energy_eV_per_atom": -1.949, "structure_is_from": "the Materials Project"}], "energy_above_that_mixture_meV_per_atom": 41}, "structure": {"cell": {"a": 5.373, "c": 12.458}, "sites": [["Li", "3a", 0, 0, 0], ["Tb", "6c", 0, 0, 0.2516], ["Fe", "3b", 0, 0, 0.5], ["O", "18f", 0.0204, 0.4297, 0.2498]], "relaxed_in": "r²SCAN+U (U = 2.5 eV on Fe)", "before_relaxation": {"source": "a guess, made by putting other elements into another crystal's structure, and relaxing or resizing it with learned potentials", "space_group": "R-3", "cell": {"a": 5.366, "c": 12.413}, "sites": [["Li", "3a", 0, 0, 0], ["Tb", "6c", 0, 0, 0.2537], ["Fe", "3b", 0, 0, 0.5], ["O", "18f", 0.0222, 0.4255, 0.2506]]}}, "notes_on_the_results": {"notes": ["The relaxed crystal is itself among the listed phases, one built by analogy with a form of LiLa₂FeO₆.", "Occupations of the d shells' natural orbitals, out of 1 for each spin, with U = 2.5 eV on Fe: Fe, majority 1.00 × 3, 0.67 × 2 and minority 0.45 × 2, 0.21, 0.20 × 2."]}, "run_times": {"relaxation_and_ground_state": ["The learned potential PET-OMat, first guess at the structure, which DFT may not use (10 atoms): 7 s on 4 vCPUs (Intel Xeon).", "Our DFT code, r²SCAN+U single point, 9 runs (spin-polarised): from 13 s (10 atoms, 4×4×4 k-mesh, light settings) to 25 s (20 atoms, 32 k-points, light settings) on 4 vCPUs (Intel Xeon), summing to 2.7 min.", "Our DFT code, r²SCAN+U single point, 5 runs (spin-polarised): from 8 s (10 atoms, 432 k-points) to 54 s (20 atoms, 216 k-points) on 16 vCPUs (Intel Xeon), summing to 2.1 min.", "Our DFT code, r²SCAN+U relaxation (10 atoms, 98 k-points, spin-polarised, 6 steps): 12 s on 16 vCPUs (Intel Xeon).", "Our DFT code, r²SCAN+U single point (10 atoms, 4×4×4 k-mesh, light settings): 7 s on 4 vCPUs (Intel Xeon).", "Our DFT code, r²SCAN+U single point with band energies, 2 runs (20 atoms, 216 k-points, spin-polarised): 37 s (bands at 52 k-points) and 45 s (bands at 154 k-points) on 16 vCPUs (Intel Xeon).", "Together these used 71 vCPU-minutes."]}}